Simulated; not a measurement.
{"formula": "AuIn2", "space_group": "Fm-3m", "property": "relaxed structure and ground state", "method": {"name": "RPBE", "program": "dft", "in_general": "The crystal is relaxed with density functional theory in a plane-wave PAW code, using RPBE, a GGA functional, with spin. DFT starts from a learned potential's guess (PET-MAD or PET-OMat) where that lies near the starting structure, and from the starting structure too where the guess goes far. A few collinear magnetic orders are tried wherever a moment survives, and the relaxation keeps the starting symmetry unless such an order lowers it. All this is at 0 K, for perfectly ordered crystals, without zero-point energy, spin–orbit coupling, a Hubbard U or long-range dispersion forces."}, "values": {"volume_Å3_per_atom": 25.97, "density_g_per_cm3": 9.09, "formation_energy_eV_per_atom": -0.239, "band_gap_eV": 0.0, "magnetic_order": "none"}, "structure": {"cell": {"a": 6.78}, "sites": [["Au", "4a", 0, 0, 0], ["In", "8c", 0.25, 0.25, 0.25]], "relaxed_in": "RPBE", "starting_structure": "a measured one from the Crystallography Open Database", "before_relaxation": {"space_group": "Fm-3m", "cell": {"a": 6.502}, "sites": [["Au", "4a", 0, 0, 0], ["In", "8c", 0.25, 0.25, 0.25]]}}, "measured": ["Measured at an unlisted temperature: a = 6.502 Å (Wyckoff, Crystal Structures, volume 1, 1963; COD 9009001). The relaxed volume is 13.4% larger."], "notes_on_the_results": {"notes": ["Relaxed AuIn₂: space group Fm-3m, 3 atoms in the primitive cell, 25.97 Å³ per atom, 9.09 g/cm³", "Neighbours: Au has 8 In at 2.94 Å [cube]. In has 4 Au at 2.94 Å and 6 In at 3.39 Å.", "Formation energy: −0.239 eV per atom, from fcc Au (space group Fm-3m) and tetragonal In (space group I4/mmm).", "Magnetism: no moments. No lower state came from starting with parallel spins.", "Band gap (RPBE): none, so it is a metal. The density of states at the Fermi level, averaged over about 0.1 eV, is 0.36 per eV per atom."]}, "run_times": {"this_calculation": ["RPBE single point, 4 runs (3 atoms): from 1 s (432 k-points, light settings) to 2 s (432 k-points, spin-polarised, light settings) on 4 vCPUs (AMD EPYC), summing to 7 s.", "RPBE relaxation, 2 runs (3 atoms): 4 s (8×8×8 k-mesh, 5 steps) and 10 s (14×14×14 k-mesh, 4 steps) on 4 vCPUs (AMD EPYC).", "RPBE single point with band energies (3 atoms, 8×8×8 k-mesh, bands at 108 k-points): 2 s on 4 vCPUs (AMD EPYC).", "Together these used 92 vCPU-seconds."]}}